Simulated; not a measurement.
{"formula": "ScZr2N2", "space_group": "Immm", "property": "plasma frequency and Fermi velocity", "method": {"name": "r²SCAN", "program": "The DFT code and BoltzTraP2 26.3.1", "known_error": "In our tests on 28 metals, its plasma frequencies missed the measured ones by 13% in the median and were mostly too high, most of all in the magnets Fe and FeSn, at 1.7 and 2.6 times the measured."}, "notes": ["BoltzTraP2 interpolated the bands from 454 irreducible k-points. The sums over the Fermi surface are at 300 K, without spin–orbit coupling. The plasma frequency is Drude's, unscreened. All electrons are taken to have one mean free path λ, which isn't calculated. Correlations that make electrons heavier are left out."], "structure": {"cell": {"a": 3.275, "b": 4.529, "c": 9.784}, "sites": [["Sc", "2a", 0, 0, 0], ["Zr", "4i", 0, 0, 0.319], ["N", "4j", 0.5, 0, 0.1635]], "relaxed_in": "r²SCAN", "starting_structure": "a calculated one from the Alexandria database"}, "values": {"plasma_frequency_eV": 4.3, "rms_fermi_velocity_1e5_m_per_s": 4.15, "resistivity_times_mean_free_path_1e-16_ohm_m2": 12.7, "lowest_plasma_frequency_eV": 3.93, "highest_plasma_frequency_eV": 4.88, "resistivity_times_mean_free_path_along_best_axis_1e-16_ohm_m2": 11.4, "resistivity_times_mean_free_path_along_worst_axis_1e-16_ohm_m2": 13.5}, "ground_state": {"method": "r²SCAN", "program": "dft", "energy_above_hull_meV_per_atom": 107, "magnetic_order": "none"}, "notes_on_the_results": {"notes": ["The plasma frequency is 4.88 eV along a, 4.01 along c and 3.93 along b, with a root mean square of 4.30. On their own k-mesh, these sums have 0.59 states per eV and atom at the Fermi level.", "The resistivity times λ is 11.4 × 10⁻¹⁶ Ω m² along a, 13.4 along c and 13.5 along b, with a harmonic mean of 12.7."]}, "run_times": {"this_property": ["r²SCAN single point with band energies, 3 runs (5 atoms, 576 k-points): from 10 s (bands at 159 k-points) to 15 s (bands at 454 k-points) on 4 vCPUs (AMD EPYC), summing to 38 s.", "BoltzTraP2, band interpolation and Boltzmann transport, 2 runs (5 atoms, 3 bands): 8 s (159 irreducible k-points) and 8 s (454 irreducible k-points) on 4 vCPUs (AMD EPYC).", "Together these used 3.6 vCPU-minutes."]}}